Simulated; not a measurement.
{"formula": "Bi2PdO4", "space_group": "P4/ncc", "property": "surface energy and band edges", "of": {"face": "(1 1 0)", "termination": "half a plane of Bi, with 2 O at 1.12 Å beneath it as cut"}, "method": {"name": "r²SCAN on a slab, with HSE06 for the band edges that are marked so", "program": "dft", "known_error": "In our tests on ten faces, ionisation energies were on average 0.4 eV off in HSE06 and 0.8 in r²SCAN, and up to 1.1 and 1.7 too low (MgO), and seven faces' affinities 0.3 and 0.4 eV off on average, and up to 0.9 and 1.2; the surface energy is untested."}, "notes": ["The cut leaves half of one plane on each side, and a face that ends in a whole plane can have very different values.", "The slab is bare and stoichiometric. A learned potential (PET-OMat) chose its cut and starting positions, from which r²SCAN relaxed it, with its middle held. A reconstruction may have been missed."], "caution": "The crystal's structure or ground state is in some doubt; see the notes after the results.", "values": {"surface_energy_J_per_m2": 0.65, "ionisation_energy_eV": 2.93, "electron_affinity_eV": 2.67, "ionisation_energy_hse06_eV": 3.68, "electron_affinity_hse06_eV": 2.22, "gap_at_face_eV": 0.26, "tensile_surface_stress_averaged_over_directions_N_per_m": 0.1, "outer_atoms_move_out_from_slab_middle_A": {"Bi": -0.52}}, "structure": {"origin_choice": 2, "cell": {"a": 8.654, "c": 5.948}, "sites": [["Bi", "8f", 0.0787, 0.9213, 0.25], ["Pd", "4c", 0.25, 0.25, 0.0811], ["O", "16g", 0.0432, 0.1406, 0.0879]], "relaxed_in": "r²SCAN", "starting_structure": "a measured one from the Crystallography Open Database", "slab": {"atoms": 84, "thickness_A": 18.4, "surface_cell": {"a": 5.95, "b": 12.24, "gamma": 90.0}}}, "ground_state": {"method": "r²SCAN", "program": "dft", "energy_above_hull_meV_per_atom": 0, "magnetic_order": "none"}, "notes_on_the_results": {"notes": ["The cut breaks 11.0 Bi–O (2.15 to 2.33 Å) bonds per nm², besides 5.5 Bi–O (2.82 Å) contacts, for the two new faces together.", "The values leave out spin–orbit coupling, which takes the crystal's gap from 0.26 to 0.25 eV, and can move both band edges.", "The remaining notes are on the crystal's structure and ground state.", "The ground state's band edges weren't searched for again with spin–orbit coupling, so its gap with that may be too wide.", "In r²SCAN, a gap as narrow as this crystal's is often half the real one, or less."]}, "run_times": {"this_property": ["The learned potential PET-OMat, first guess at the structure, which DFT may not use (28 atoms): 10 s on 4 vCPUs (AMD EPYC).", "The learned potential PET-OMat, screening and relaxations of candidate slabs, 4 runs: from 2.2 min (at most 128 atoms, 1 face) to 11 min (at most 128 atoms, 12 faces) on 16 vCPUs (AMD EPYC), summing to 23 min.", "r²SCAN relaxation in a fixed cell, 6 runs (cell with vacuum): from 22 s (56 atoms, 9 k-points, 6 steps) to 3.4 min (140 atoms, 9 k-points, 5 steps) on 16 vCPUs, summing to 8.1 min.", "r²SCAN single point, 8 runs (cell with vacuum): from 16 s (56 atoms, 6 k-points) to 2.1 min (140 atoms, 9 k-points) on 16 vCPUs (AMD EPYC), summing to 6.2 min.", "r²SCAN single point, 4 runs: from 28 s (56 atoms, 4 k-points, cell with vacuum) to 41 s (28 atoms, 72 k-points) on 4 vCPUs (AMD EPYC), summing to 2.1 min.", "r²SCAN single point with band energies, 3 runs (cell with vacuum): from 60 s (84 atoms, 16 k-points, bands at 11 k-points) to 4.1 min (140 atoms, 9 k-points, bands at 14 k-points) on 16 vCPUs (AMD EPYC), summing to 6.7 min.", "r²SCAN single point with band energies (28 atoms, 54 k-points, bands at 1 k-point): 18 s on 4 vCPUs (AMD EPYC).", "HSE06 single point with band energies (28 atoms, 54 k-points, bands at 3 k-points): 47 s on 32 vCPUs (AMD EPYC).", "HSE06 single point, 3 runs (cell with vacuum): from 78 s (56 atoms, 4 k-points) to 4.8 min (84 atoms, 4 k-points) on 16 vCPUs (AMD EPYC), summing to 7.8 min.", "Together these used 14 vCPU-hours.", "These runs were for 3 cuts of its faces together."]}}